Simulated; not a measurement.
{"formula": "Ga8SbAs7", "space_group": "F-43m", "property": "point defect", "of": {"defect": "Si on Ga's site", "site": ["Ga", "16e", 0.1295, 0.1295, 0.1295]}, "method": {"name": "r²SCAN supercell at one k-point, searched from several starting structures in PBEsol, corrected for its size, and set against HSE06's band edges, with the energies of the states that are stable or nearly so from a larger supercell of 128 atoms", "program": "VASP 6.6.1, with our DFT code for the band edges and the permittivity, and pydefect 0.10.1 for the correction", "known_error": "Twenty donors' levels were 0.15 eV from measured ones on average, but the seven deeper than 0.1 eV were 0.4 off and the worst 1.4; formation energies were 0.5 eV off for Schottky and Frenkel pairs, nearly all in halides, and a like calculation of neutral oxygen vacancies was 0.8 eV off; those tests had no larger supercell."}, "notes": ["Only the nearest neighbours are listed, so longer bonds may be left out. An element's sites are numbered in the order in which the structure lists them.", "The remaining notes are on the crystal's structure and ground state.", "With spin–orbit coupling a gap in r²SCAN is usually too narrow, so it needn't be nearer the real one than the gap without."], "caution": "Some of these results are doubtful; see the notes after them.", "structure": {"cell": {"a": 11.455}, "sites": [["Ga", "16e", 0.1295, 0.1295, 0.1295], ["Ga", "16e", 0.6247, 0.6247, 0.6247], ["Sb", "4a", 0, 0, 0], ["As", "4b", 0.5, 0.5, 0.5], ["As", "24g", 0.0001, 0.25, 0.25]], "relaxed_in": "r²SCAN", "starting_structure": "an ordered model of a disordered alloy, made by putting other elements into a structure from the Materials Project or the Crystallography Open Database and relaxing it with the learned potential PET-OMat"}, "values": {"host_band_gap_eV": 0.91, "stable_charges": [1, 0], "transition_levels": [{"charges": "+1/0", "above_valence_band_eV": 0.91, "below_conduction_band_eV": 0.01, "kind": "shallow donor"}], "formation_energy_with_fermi_level_at_valence_band_top_eV": {"+1": -0.1, "0": 0.81}, "formation_energy_with_fermi_level_in_mid_gap_eV": 0.36, "growth_for_these_energies": {"favours_the_defect": "most", "chemical_potentials_from_elements_at_0_K_eV": {"Si": 0.0, "Ga": -0.47}, "in_equilibrium_with": ["the phases into which the crystal would decompose, in its place", "elemental Sb", "elemental Si", "solid GaAs from the Materials Project"]}}, "ground_state": {"method": "r²SCAN", "program": "our DFT code", "energy_above_hull_meV_per_atom": 18, "magnetic_order": "none"}, "notes_on_the_results": {"notes": ["Charges from +1 to −1 were calculated, in a supercell of 64 atoms whose images lie 11.5 Å apart. There, at one mean-value k-point, away from Γ, VASP relaxed 20 defect structures with PBEsol, and then, with r²SCAN, the best at each charge that the defect held. A relaxation stops, often at its first step in the second functional, once it is predicted to gain under 4 meV more in the first or 8 meV in the second, and that gain is counted. One that runs out of steps may have up to 50 meV left. The size correction (after Kumagai and Oba) uses a static permittivity of 13.2, from our DFT code's perturbation theory with r²SCAN. That functional gives this crystal a direct gap of only 0.55 eV, so the permittivity is a rough one, from a coarse k-mesh that avoids the points of high symmetry. Each of two sites of Ga had its own search through the charges. The numbers here are for the site Ga1, on which the defect costs least in r²SCAN, to within 0.05 eV, at a charge of +1.", "Aligned by the mean electrostatic potential, HSE06's valence-band top lies 0.16 eV below r²SCAN's, and its conduction-band bottom 0.23 eV above r²SCAN's, whose gap is 0.53 eV with the supercell's settings. These values leave out spin–orbit coupling, which narrows the ground state's gap by 0.14 eV. Unless it is said below, a deep level stays put while those edges move, so its depth changes by that edge's shift.", "With r²SCAN, VASP also relaxed the states that are stable or nearly so in a larger supercell, of 128 atoms whose images lie 16.2 Å apart, and corrected them likewise. That changed their energies by 0.00 eV at +1. The results include those changes, while the structures and any other state's energy are the first cell's. Counting from the valence-band top, the first cell alone gave (+1/0) shallow, under 0.01 eV from the conduction-band bottom by a hydrogen-like model.", "The level (+1/0) is shallow: no deeper state of its electron was found by a search that began in PBEsol, and a hydrogen-like model with a calculated band mass of 0.07 free-electron masses binds it by under 0.01 eV.", "At a charge of +1, it has 3 As at 2.40 Å and 1 Sb at 2.54 Å, where Ga had 3 As at 2.45 Å and 1 Sb at 2.57 Å.", "These energies put the crystal 18 meV per atom above its competing phases of other formulas, which is within the functional's error, so it is taken as level with them, which narrows the chemical potentials' range or fixes them.", "The levels on the other site are only for information, and are from r²SCAN's energies in the first supercell, counted from HSE06's valence-band top. On Ga2 it costs 0.26 eV more in mid-gap, and has (+1/0) shallow, under 0.01 eV from the conduction-band bottom by a hydrogen-like model.", "With the Fermi level at the valence-band top, the formation energy is 3.09 eV at a charge of −1. By these runs that charge is never stable, and in a larger cell the defect may not keep it.", "With the Fermi level less than 0.10 eV above the valence-band top its energy is below zero, so it would form until it had pushed the Fermi level back.", "The remaining notes are on the crystal's structure and ground state.", "Without spin–orbit coupling, a narrow gap in r²SCAN of a compound of Sb, Te, Hg or Tl can be too wide as well as too narrow."]}, "run_times": {"this_property": ["Our DFT code, r²SCAN single point (16 atoms, 3×3×3 k-mesh): 9 s on 4 vCPUs (Intel Xeon Platinum 8488C).", "Our DFT code, HSE06 single point (16 atoms, 4×4×4 k-mesh): 40 s on 16 vCPUs (AMD EPYC).", "Our DFT code, r²SCAN single point with band energies (16 atoms, 4×4×4 k-mesh, bands at 4 k-points): 15 s on 4 vCPUs (Intel Xeon 6975P-C).", "Our DFT code, r²SCAN DFPT permittivity and Born charges with their ground state (16 atoms, 3×3×3 k-mesh): 7.4 min on 4 vCPUs (Intel Xeon Platinum 8175M).", "Our DFT code, r²SCAN DFPT Γ-point phonons with their ground state (16 atoms, 3×3×3 k-mesh): 15 min on 16 vCPUs (AMD EPYC).", "pydefect, finite-size charge corrections, 19 runs: 2 to 3 s each on 4 vCPUs (AMD EPYC), summing to 42 s.", "Its runs, timed or not, include those on the perfect crystal, and any on an element, but not those behind its hull of competing phases."]}}